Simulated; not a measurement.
{"title": "the first reaction of F₂ near the Si–Si chain bond of (*Si)(*SiH)SiF₂, on Si(110), with one H on each top Si atom (after 1 HF)", "sort": "an etchant's first reaction at a bond", "process": "chemical etching, by neutral molecules or atoms in a vacuum, with no ions, light or solvent", "equation": "the surface + F₂(g) → F (on a further Si51 and its neighbour Si58) + F (on the site's own Si49), with the surface's Si51–Si58 parted", "notation": "A star marks an atom that is bound to the rest of the solid, a dot a dangling bond, and (g) one molecule or atom in the gas.", "surface": "Si(110), with one H on each top Si atom. On the reacting Si atom, F took the place of H. The surface had already been through (*Si)(*SiH)₂SiF + HF(g) → (*Si)(*SiH)SiF₂ + *SiH₂. Each earlier step gave the lowest such product that a search found, whatever its barrier.", "molecules": ["F₂, fluorine"], "method": {"slab": "The slab was cut from the bulk crystal, with 5 atomic layers and an H-capped back. The lowest layer and its H are held. For this record DFT relaxed all but the 24 held atoms of the slab's 86 (Si₆₀H₂₄F₂), in a periodic cell of 11.53 by 10.87 Å at 90° (1.25 nm²) that is 25 Å high. The cell's sides and the held atoms' places were set beforehand, with our DFT code, another plane-wave PAW code.", "dft": "Plane-wave PAW DFT in VASP 6.6.1, with a cutoff of 500 eV, a 2×2 mesh of k-points shifted from Γ by 0.5 and 0.5 of a step, Gaussian smearing of 0.01 eV and a dipole correction. Each gas is one molecule in a box, at the same cutoff. The PAW datasets are VASP's F_GW_new, H_GW and Si, whose projectors are applied in real space on slabs. Structures were converged on r²SCAN+rVV10's own forces, to 0.03 eV/Å unless a doubt says otherwise, by our optimiser, in which a learned potential only chooses the next point. Each energy is then a single point from a fresh start, with its total moment held at a whole number. Where a closed shell on a slab had orbitals that polarise easily, or a narrow gap, a start with opposed moments was tried too, and a triplet if that won, if the gap was narrow or, in r²SCAN+rVV10, if one atom had filled and empty levels close together. A molecule with a small gap was tried at other total moments. Other methods began from r²SCAN+rVV10's moments, and on a slab kept an open shell's total. The lowest state is given, and that search can miss a lower one. The values in HSE06-D3(BJ), rev-vdW-DF2 and RPBE are such single points on r²SCAN+rVV10's structures, and not those methods' own minima or saddles. RPBE has no dispersion term, so can put a state that dispersion binds, as it does a large adsorbed molecule, far too high. Short launches in RPBE start each run, seed its spins, and print the charges of r²SCAN+rVV10's orbitals, which they then hold still. Their energies and forces, of which VASP can warn, aren't used. HSE06's exact exchange is on VASP's coarser grid (PRECFOCK = Fast), which by an estimate puts about 1% of such cases off by 0.02 to 0.05 eV, or over 10% of a small value.", "search": "Paths were searched with the potential PET-MAD (PET-MAD-S 1.6, learned from r²SCAN without spin), with D3(BJ) added. From 3 choices of reacting atoms it relaxed 80 poses with the bonds half made, tried to climb from 16 of them to saddles, and drove the bonds from 10 other starts, and found 10 paths, repeats included. The choices were of these sorts: end on; side on. One of the lowest paths was then tried in DFT. A lower path, or another reaction altogether, may exist. Any barrier between the gas and the path's start wasn't searched for in DFT. Beside those counts, a second search from 40 new starts, with another learned potential, offered DFT no further path. Paths that begin after some other reaction were refused.", "clusters": "A value “on a cluster” is the slab's in HSE06-D3(BJ), plus the named method's less HSE06-D3(BJ)'s on H18F4Si10, which is cut from each structure around the reacting atoms, with H on its 12 cut bonds. A gas is its own cluster. Those runs are PySCF's, all-electron and scalar-relativistic (X2C), with density fitting and no counterpoise correction. The functionals are in x2c-TZVPPall with added diffuse functions, and the VV10 and rVV10 terms are evaluated on densities that were converged without them. Whatever the cluster leaves out, such as most of a molecule's binding by dispersion, stays the hybrid's. In six steps of deposition, ωB97M-V's values on a cluster lay a mean 0.07 eV (6%) from its values on the whole slab in our DFT code, mostly binding more, and 0.19 eV (25%) for one adsorption.", "zero_point_terms": "They are harmonic, from the vibrations of 11 atoms at and around the reacting bonds, with all the others held. DFT's are from central differences of 0.03 Å, which soften the turning of an X–H, so that a free H₂'s or HF's reads up to about 200i cm⁻¹. "}, "known_errors": ["Where 17 saddles from the same search were set against experiments, mostly for small molecules on silicon and metals, r²SCAN+rVV10's energy from the gas was off by 0.38 eV on average (70% of their mean size), and too low in 16. Against seven measured activation energies of eliminations from silanes, halodisilanes and germanes in the gas, r²SCAN+rVV10 with zero-point terms was off by 0.18 eV on average (8%), and missed our mark on the changes between like reactions (0.28 eV off, or about 100% of their mean size). On those molecules ωB97M-V (7%) and CCSD(T) (5%) met our marks. The highest step of one atom's removal didn't predict the measured activation energies of eight whole etches of Si and SiO₂, and missed our mark. Three of those, all by halogens or their atoms, had a stage for which no path to a stable product was found, and the other five were off by 0.8 eV on average (about 80%). These checks, and any counts of repeated searches, are from calculations in our DFT code, another code. The quickest 26 of 28 steps that were searched afresh in both codes had the same sort of outcome, though in one a search found only a part of the path. Their r²SCAN+rVV10 barriers and other energies differed by a mean 0.018 eV (under 2%), and by at most 0.05 eV but for two reaction energies (0.13 and 0.28 eV), whose searches probably found different products. The other 2 weren't compared.", "In a random 44 steps with a whole barrier, a harder search from another seed moved that by a mean 0.04 eV (3%), and lowered no highest saddle by over 0.05 eV, but in two it found only a barrier 0.3 or 0.5 eV (5 or 48%) higher. Of eight with a partial or stray path, it lowered one by 1.05 eV (75% of those barriers' mean). Of 11 with no barrier, it gave a saddle in one. ", "Energies are electronic ones, extrapolated to no smearing, with no zero-point, thermal or entropy terms and no spin–orbit coupling. They hold for this slab and coverage, and the slab's size wasn't varied for this case.", "A surface that earlier steps prepared may not be in its lowest form. ", "Only this bond was searched, so the etchant may react more easily at another. ", "An earlier step can leave the site far uphill, by up to 4 eV on diamond and SiC and about 1 eV on H-ended (110) faces of Si and Ge. The next step can relieve that strain, which may then be half or more of its reaction energy."], "doubts": ["Some of these results are doubtful; see the notes after them."], "reacting_bonds": {"mechanism_searched": "A search for the cleavage of just this bond found no path from the whole etchant and surface. So this one asked only for one F–F bond's parting beside it, and the equation tells what followed. A further try then did find a path for that cleavage, which has a record of its own.", "how_the_search_began": "side on", "bonds_to_break": ["F87–F88"], "pairs_that_the_search_drew_together": ["Si49–F87", "Si58–F88"], "bonds_free_to_break_or_stay": ["Si49–Si58"]}, "outcome": "No saddle was found, and the barrier is unknown. It's probably small, as the path reached the product from a minimum with no clear hump.", "values": [{"quantity": "barrier", "definition": "No saddle was found, in r²SCAN+rVV10. The other methods didn't test that.", "eV": null}, {"quantity": "adsorption energy", "definition": "The energy of the path's start less that of the reactants apart. It's negative where the gas binds, before it reacts. Only places near the reacting sites were searched.", "eV": {"r²SCAN+rVV10": -0.12, "HSE06-D3(BJ)": -0.05, "rev-vdW-DF2": -0.1, "RPBE": 0.06, "ωB97M-V on a cluster": -0.08}, "agreement": "The slab's 3 methods with dispersion agree on the sign, and span 0.07 eV, or 58% of r²SCAN+rVV10's value. RPBE, without dispersion, has the opposite sign to r²SCAN+rVV10.", "zero_point_term_to_add_eV": {"r²SCAN+rVV10": 0.01}}, {"quantity": "reaction energy", "definition": "The energy of the path's end less that of the reactants apart. It's negative where the step releases energy. The product is the minimum in which this path ends, and may not be the lowest.", "eV": {"r²SCAN+rVV10": -6.27, "HSE06-D3(BJ)": -5.94, "rev-vdW-DF2": -5.96, "RPBE": -5.13, "ωB97M-V on a cluster": null}, "agreement": "The slab's 3 methods with dispersion agree on the sign, and span 0.33 eV, or 5% of r²SCAN+rVV10's value. RPBE, without dispersion, has the same sign as r²SCAN+rVV10.", "zero_point_term_to_add_eV": {"r²SCAN+rVV10": 0.08}}], "notes": ["ωB97M-V on a cluster gave no energy for the path's end. Its cluster would reach round the periodic cell.", "HSE06-D3(BJ)'s values, and any that build on them, are less sure for the path's start, where r²SCAN+rVV10's gap is under 0.3 eV, since exact exchange on so few k-points can open a false gap."], "states": {"about": "All of these are r²SCAN+rVV10's, unless a key names another method. An atom's number is its place in the cell, and a bonded neighbour is any atom within about 1.3 times the sum of the covalent radii, which at a saddle can be a mere contact. Energies count from the surface before the step, with any arriving gas far away. Stiff vibrations are the harmonic ones above 1300 cm⁻¹, of the atoms around the reacting bonds alone. A slab's gap and edges are those of the whole thin slab at its k-points, surface states and underside included, so they aren't the material's own. Those points omit Γ, so they can overstate even the slab's gap, and serve only to compare states. Where a molecule has no bound empty level, its LUMO is a state of its box. The dipole is the whole cell's, and is positive where its positive end is on top. Bader's charges are left out where their basins were doubtful, and on a slab with covalent bonds between like atoms, where their signs can mislead. Hirshfeld's are on another scale, and are usually several times smaller. ", "in_order": [{"state": "the surface before the step", "is": "a minimum", "lengths_Å": {"Si49–Si58": 2.35}, "stiff_vibrations_per_cm": [2155, 2170], "bonded_neighbours_Å": {"Si49": "F85 1.62, F84 1.62, Si58 2.35, Si46 2.38", "Si58": "H81 1.49, Si51 2.35, Si49 2.35, Si40 2.36"}, "hirshfeld_charges_e": {"Si49": 0.3, "Si58": 0.07}, "gap_eV": {"r²SCAN+rVV10": 2.05, "HSE06-D3(BJ)": 2.49}, "band_edges_from_the_vacuum_eV": {"r²SCAN+rVV10": {"highest_filled": -5.5, "lowest_empty": -3.45}, "HSE06-D3(BJ)": {"highest_filled": -5.75, "lowest_empty": -3.26}}, "dipole_e_Å": -0.15}, {"state": "the arriving gas", "is": "a molecule of F₂", "lengths_Å": {"F87–F88": 1.4}, "bonded_neighbours_Å": {"F87": "F88 1.40", "F88": "F87 1.40"}, "hirshfeld_charges_e": {"F87": 0.0, "F88": 0.0}, "homo_lumo_gap_eV": {"r²SCAN+rVV10": 4.66, "HSE06-D3(BJ)": 7.13}}, {"state": "the path's start", "is": "a minimum", "energy_eV": -0.12, "lengths_Å": {"F87–F88": 1.4, "Si49–F87": 3.25, "Si58–F88": 3.69, "Si49–Si58": 2.35}, "stiff_vibrations_per_cm": [2160, 2170], "bonded_neighbours_Å": {"Si49": "F85 1.62, F84 1.62, Si58 2.35, Si46 2.38", "Si58": "H81 1.49, Si51 2.35, Si49 2.35, Si40 2.36", "F87": "F88 1.40", "F88": "F87 1.40"}, "hirshfeld_charges_e": {"Si49": 0.29, "Si58": 0.06, "F87": 0.03, "F88": 0.02}, "gap_eV": {"r²SCAN+rVV10": 0.18, "HSE06-D3(BJ)": 1.47}, "dipole_e_Å": -0.14}, {"state": "the path's end", "is": "a minimum", "energy_eV": -6.27, "lengths_Å": {"F87–F88": 4.01, "Si49–F87": 1.62, "Si58–F88": 1.94, "Si49–Si58": 2.46}, "stiff_vibrations_per_cm": [2180, 2237], "bonded_neighbours_Å": {"Si49": "F87 1.62, F84 1.63, F85 1.65, Si46 2.45, Si58 2.46", "Si58": "H81 1.49, H86 1.85, F88 1.94, Si40 2.37, Si49 2.46", "F87": "Si49 1.62", "F88": "Si51 1.72, Si58 1.94"}, "hirshfeld_charges_e": {"Si49": 0.33, "Si58": 0.17, "F87": -0.18, "F88": -0.08}, "gap_eV": {"r²SCAN+rVV10": 1.89, "HSE06-D3(BJ)": 2.34}, "dipole_e_Å": -0.23, "other_bonds_since_the_reactants": "Si51–F88 and Si58–H86 formed, and Si51–Si58 parted"}]}, "structures": {"about": "Positions in Å of the reacting groups and the atoms that hold them, with the vacuum along +z. The minima and saddles are r²SCAN+rVV10's. The slab is periodic in its plane, so two bonded atoms may be printed a cell apart.", "the path's start": "Si40 7.65 6.76 12.97; Si46 5.81 2.66 13.05; Si49 6.20 3.70 15.15; Si51 9.68 4.13 14.89; Si58 7.75 5.46 14.94; H81 7.76 6.37 16.12; F84 7.15 2.64 15.92; F85 5.02 3.69 16.26; H86 5.01 4.96 14.34; F87 6.85 4.49 18.23; F88 8.23 4.52 18.47", "the path's end": "Si40 7.61 6.77 12.95; Si46 5.78 2.70 13.12; Si49 6.26 3.30 15.44; Si51 10.11 3.95 14.95; Si58 7.16 5.53 14.92; H81 7.03 6.53 16.01; F84 7.70 2.98 16.13; F85 5.68 1.80 15.78; H86 5.35 5.41 14.59; F87 5.29 4.01 16.53; F88 8.98 5.15 15.46"}, "notes_on_the_results": {"doubts": ["By the path's end, Si51–Si58 parted too. The search didn't ask for that, and the energies include it."]}, "run_times": ["search for the lowest product with the learned potential PET-MAD and D3(BJ), 2 runs (86 to 88 atoms): 236 to 248 s each on 16 vCPUs (AMD EPYC, Intel Xeon).", "relaxations with the learned potential PET-MAD and D3(BJ) (86 atoms): 125 s on 8 vCPUs (AMD EPYC).", "search for the step's paths with the learned potential PET-MAD and D3(BJ), 2 runs (88 atoms): 666 to 1,524 s each on 16 vCPUs (AMD EPYC, Intel Xeon).", "starts for a second search with the learned potential PET-MAD and D3(BJ), 2 runs (88 atoms): 357 to 358 s each on 8 vCPUs (AMD EPYC).", "searches for saddles and their ends with a learned potential, and not DFT, 2 runs (88 atoms): 126 to 224 s each on one shared H100.", "single points of a molecule or a capped cluster in HSE06-D3(BJ), ωB97M-V, r²SCAN+rVV10, in a triple-zeta basis, in PySCF, 2 runs (30 to 32 atoms): 376 to 384 s each on 16 vCPUs (AMD EPYC).", "single points of a molecule or a capped cluster in HSE06-D3(BJ), ωB97M-V, r²SCAN+rVV10, in a triple-zeta basis, in PySCF, 3 runs (2 to 19 atoms): 13 to 155 s each on 8 vCPUs (AMD EPYC, Intel Xeon).", "search for open lines to the bond with the learned potential PET-MAD and D3(BJ) (88 atoms): 798 s on 16 vCPUs (AMD EPYC).", "first guesses at the step's saddles with the learned potential PET-MAD and D3(BJ) (88 atoms): 279 s on 16 vCPUs (AMD EPYC).", "relaxations with a learned potential, and not DFT (88 atoms): 30 s on one shared H100.", "checks of the proposed structures with the learned potential PET-MAD and D3(BJ) (88 atoms): 18 s on 8 vCPUs (AMD EPYC).", "search for an intact product with the learned potential PET-MAD and D3(BJ) (88 atoms): 364 s on 16 vCPUs (AMD EPYC).", "CCSD(T) of a molecule or a capped cluster in a triple-zeta basis, with MP2 in a quadruple-zeta one, in PySCF, 2 runs (17 to 19 atoms): 372 to 895 s each on 16 vCPUs (AMD EPYC).", "CCSD(T) of a molecule or a capped cluster in a triple-zeta basis, with MP2 in a quadruple-zeta one, in PySCF (2 atoms): 7 s on 8 vCPUs (AMD EPYC)."]}